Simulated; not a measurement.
{"property": "adsorption energy", "adsorbate": "SiCl4", "adsorbate_name": "silicon tetrachloride", "adsorbate_formula": "Cl4Si", "surface": "amorphous SiO₂ with 4.1 OH per nm²", "series": ["Adsorption of the chlorosilanes on amorphous SiO₂ with 4.1 OH per nm², changing the number of Cl", "Adsorption of the methylchlorosilanes on amorphous SiO₂ with 4.1 OH per nm², changing the number of Cl", "Adsorption of the compounds SiX4 on amorphous SiO₂ with 4.1 OH per nm², changing the ligands", "Adsorption of the compounds MCl4 on amorphous SiO₂ with 4.1 OH per nm², changing the central atom M", "Adsorption of SiCl4 on hydroxylated amorphous oxides, changing the oxide", "Adsorption of SiCl4 on hydroxylated SiO₂, changing its form and face", "Adsorption of SiCl4 on the metals, nitrides and oxides that meet in selective deposition, changing the surface", "Adsorption of SiCl4 on amorphous SiO₂, changing how the surface is ended"], "definition": "The energy of the slab with one adsorbate, less those of the relaxed clean slab and the free adsorbate, so that a negative one means binding. It has no zero-point, thermal or spin–orbit term.", "method": "Plane-wave PAW DFT, with a dipole correction and Gaussian smearing of 0.01 eV, extrapolated to none. r²SCAN+rVV10 relaxed the slabs at a cutoff of 570 eV with the Γ point. rev-vdW-DF2, RPBE-D3, HSE06-D3 and ωB97M-V are self-consistent single points on those structures, at 510 eV (570 for ωB97M-V). D3 is the dftd3 library's, with zero damping for RPBE and Becke–Johnson damping for HSE06. The free adsorbate is in a box, at Γ. The DFT code's cutoffs are the middle of a smooth edge, and its single points have its search for lower electronic states. The slab's runs have no spin, and that with the adsorbate was tested for a magnetic state.", "slab": "The slab was cut from a glass that the learned potential PET-MAD-S 1.6 quenched from the melt, and that r²SCAN+rVV10 relaxed to zero stress. Its lower part is held, and the cut bonds there are capped with H or OH. That potential chose which silanols to condense, and annealed the top, and r²SCAN+rVV10 then chose among several forms. Its cell has 60 O, 29 Si and 12 H, and one adsorbate on one side, which is 0.69 per nm².", "search": "The learned potential PET-MAD with D3 and another learned potential proposed poses from 208 starts and 48 further moves. DFT took a few steps in 10 trials, and went on to relax 4. The search was for the whole molecule, and didn't look for its reactions, whose products may lie much lower. Starts were put in contact, so a barrier may lie between the gas and a structure here.", "known_errors": "Against 14 measured energies of small molecules on hydroxylated silica, r²SCAN+rVV10 failed our check. It missed them by 0.51 eV on average (95% of their mean), mostly binding too strongly, and changes between like cases by 0.30 eV (326%). The other methods' errors in the energies were 83% in rev-vdW-DF2, 78% in RPBE-D3, 101% in HSE06-D3 and 93% in ωB97M-V. All but one of those cases set a powder against the best site of a small patch of glass, which has deep hollows and strained Si. They leave out additions across a Si–O bond, by a rule made after the first results. On quartz, the one crystal, r²SCAN+rVV10's error was 5%. None of those adsorbates had Cl or Si. In 76 adsorptions of molecules on silicon and, less often, its oxide and nitride, mostly weak ones, the mean differences from our values corrected to CCSD(T) were 8% (0.05 eV) for r²SCAN+rVV10, 10% for rev-vdW-DF2, 12% for ωB97M-V, 15% for RPBE-D3 and 17% for HSE06-D3. In 70 random cases, two searches that were at least as thorough as this one differed by over 0.05 eV in five (by up to 1.2 eV, or about 50%), and in a sixth only one of them found a minimum with the molecule whole. So a lower structure is missed in a few per cent or more. In 25 cases, 1.3 to 2 times the area moved the energy by 0.02 eV on average (1%), and 0.19 at most. In 27 cases on nine crystalline faces, a slab half as thick again moved it by 0.01 eV on average (1%) and 0.08 at most, but on rutile TiO₂(110) the thickness moved it by up to 0.3 eV (12%). ", "notes": ["This is one patch of 1.5 nm² of one glass, whose sites differ from each other and from other patches'. It has strained small rings, and hollows about 5 Å deep.", "The energies here count from a higher, metastable form."], "adsorption_energy_eV": {"r²SCAN+rVV10": -0.6, "rev-vdW-DF2": -0.56, "RPBE-D3": -0.6, "HSE06-D3": -0.78, "ωB97M-V": -0.65}, "agreement": "The 5 functionals agree on the sign. They span 0.22 eV, or 37% of r²SCAN+rVV10's value.", "log10_of_the_desorption_rate_per_s": {"about": "Only an estimate, which takes the binding energy for the barrier. Its prefactor of 1e16 per second is assumed, and could be off by two or three powers of ten. Each 0.1 eV of error in the energy is about another, and r²SCAN+rVV10 mostly binds too strongly, so the true rate is probably higher, and may lie outside the range. A reaction may come first.", "150 °C": {"r²SCAN+rVV10": 9, "range_over_the_functionals": [7, 9]}, "300 °C": {"r²SCAN+rVV10": 11, "range_over_the_functionals": [9, 11]}}, "in_r²SCAN+rVV10": {"geometry": {"about": "A bond here is a distance within 0.4 Å of the sum of two covalent radii, or 0.3 Å with H.", "binding": "No atom of it is within bonding distance of the surface. It accepts 1 hydrogen bond.", "hydrogen_bonds_ang": [{"surface O–H···Cl": 2.49}], "height_of_its_lowest_Cl_over_the_outermost_O_ang": -1.64, "its_most_changed_bonds_free_and_adsorbed_ang": {"Si–Cl": [[2.022, 2.043], [2.022, 2.01], [2.022, 2.016], [2.022, 2.025]]}, "largest_move_in_the_slab_but_for_H_ang": {"O": 0.04}, "shortest_distance_to_its_periodic_images_ang": 9.36}, "parts_of_the_energy_eV": {"straining_the_slab": 0.01, "straining_the_adsorbate": 0.01, "joining_the_two_in_those_shapes": -0.62}, "rVV10's_term_within_the_whole_eV": -0.39, "bader_charges_e": {"net_on_the_adsorbate's_atoms": 0.03, "at_its_closest_bonds_before_and_after": {"surface H (which had bonds to 1 O)": [0.62, 0.63], "adsorbate Cl (which had bonds to 1 Si)": [-0.76, -0.76]}}, "dipole_of_the_free_adsorbate_debye": 0.0, "shift_of_the_vacuum_level_on_adsorption_eV": -0.04, "vibrations": {"about": "Harmonic and unscaled. The slab is fixed. Modes against the surface are rough, and those under 100 cm⁻¹ aren't listed.", "free_per_cm": [614, 611, 611, 416, 218, 218, 218, 145, 145], "adsorbed_per_cm": [627, 611, 584, 414, 221, 219, 217, 152, 147], "change_of_zero_point_energy_on_adsorption_eV": 0.01}, "other_relaxed_structures": [{"binding": "No atom of it is within bonding distance of the surface, and it has no ordinary hydrogen bond.", "energy_from_the_same_zero_eV": -0.59}], "structure": {"about": "In Å, from the slab's nearest atom, with z along the outward normal.", "cell_ang": [[12.048, 0.0, 0.0], [-0.184, 12.041, 0.0], [0.0, 0.0, 32.0]], "adsorbate": ["Si 3.47 -0.62 0.24", "Cl 4.64 -0.34 -1.37", "Cl 1.81 -1.69 -0.28", "Cl 4.46 -1.65 1.66", "Cl 2.85 1.16 0.97"], "nearest_atoms_of_the_slab": ["H 0.00 0.00 0.00", "O -0.62 -3.78 -0.16", "O 7.33 -1.96 -2.40", "O 1.87 -0.13 -3.30", "O 7.55 -1.97 0.27", "O -0.75 0.60 -0.08", "O 0.32 3.05 -0.51", "O 2.15 2.45 -2.21", "H 7.76 -1.03 0.14", "O 2.14 -2.80 -3.70", "H -0.71 -4.36 0.60", "O -1.14 -2.89 -2.51", "Si 7.58 -2.88 -1.05"]}}, "orbital_levels_from_the_vacuum_eV": {"about": "A thin slab's edges differ from a thick crystal's, and may be those of either face. An empty level within 1.2 eV of the vacuum is left out.", "r²SCAN+rVV10": {"clean_slab_over_the_whole_zone": {"highest_filled": -8.15, "lowest_empty": -1.94}, "free_adsorbate": {"highest_filled": -8.47, "lowest_empty": -1.39}, "with_the_adsorbate_on_the_mesh": {"highest_filled": -8.11, "lowest_empty": -1.92, "shares_of_those_on_the_adsorbate": [0.05, 0.15]}}, "HSE06": {"clean_slab_over_the_whole_zone": {"highest_filled": -9.09, "lowest_empty": -1.75}, "free_adsorbate": {"highest_filled": -9.15, "lowest_empty": -1.26}, "with_the_adsorbate_on_the_mesh": {"highest_filled": -9.01, "lowest_empty": -1.71, "shares_of_those_on_the_adsorbate": [0.29, 0.15]}}}, "runs_below": "They are those on the slab with its adsorbate, and any that ran out of memory. The references' had like inputs, and are left out with their warnings. The first steps were stopped after six on purpose, which the DFT code can call a failure.", "run_times": ["relaxations with a learned potential, and not DFT (106 atoms): 12 s on one shared H100.", "search for poses with the learned potential PET-MAD-S 1.6.0 and D3 (106 atoms): 1,764 s on 16 vCPUs (AMD EPYC).", "r²SCAN+rVV10 first steps from several poses in the DFT code, 3 runs (106 atoms): 201 to 379 s each on 8 vCPUs (AMD EPYC).", "r²SCAN+rVV10 relaxation, 4 runs (106 atoms): 39 to 125 s each on 8 vCPUs (AMD EPYC).", "r²SCAN+rVV10 forces at displaced structures, for vibrations, in the DFT code (106 atoms): 1,055 s on 8 vCPUs (AMD EPYC).", "r²SCAN+rVV10 single point, 3 runs (106 atoms): 82 to 154 s each on 8 vCPUs (AMD EPYC).", "rev-vdW-DF2 and RPBE single points (106 atoms): 36 s on 8 vCPUs (AMD EPYC).", "HSE06 single point (106 atoms): 16 s on one H200.", "ωB97M-V single point (106 atoms): 18 s on one H200."]}